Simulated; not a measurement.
{"title": "HF breaking the Ge–Ge back bond of (*Ge)₂(*GeH)GeH, with H₂O as the proton's relay, on Ge(100)-(2×1), with one H on each dimer atom", "sort": "cleavage of a back bond", "process": "chemical etching, by neutral molecules or atoms in a vacuum, with no ions, light or solvent", "equation": "(*Ge)₂(*GeH)GeH + HF(g) + H₂O(g) → (*Ge)(*GeH)GeHF + *GeH + H₂O(g)", "notation": "A star marks an atom that is bound to the rest of the solid, a dot a dangling bond, and (g) one molecule or atom in the gas.", "surface": "Ge(100)-(2×1), with one H on each dimer atom.", "molecules": ["HF, hydrogen fluoride", "H₂O, water"], "series": [{"series": "A molecule breaks one of a surface atom's bonds (the proton's relay: H₂O; the surface: Ge(100)-(2×1), with one H on each dimer atom; the site: 1; the bond: to *Ge (a back bond); the atom's end groups: H; the atom's bonds to the solid: 3)", "what_changes": "the etchant", "here": "HF"}, {"series": "A molecule breaks one of a surface atom's bonds (the etchant: HF; the surface: Ge(100)-(2×1), with one H on each dimer atom; the site: 1; the bond: to *Ge (a back bond); the atom's end groups: H; the atom's bonds to the solid: 3)", "what_changes": "the proton's relay", "here": "H₂O"}, {"series": "A molecule breaks one of a surface atom's bonds (the etchant: HF; the proton's relay: H₂O; the surface: Ge(100)-(2×1), with one H on each dimer atom; the site: 1; the atom's end groups: H; the atom's bonds to the solid: 3; the kind of bond: one to the solid)", "what_changes": "the bond", "here": "to *Ge (a back bond)"}, {"series": "A molecule breaks one of a surface atom's bonds (the etchant: HF; the proton's relay: H₂O; the surface: Ge(100)-(2×1), with one H on each dimer atom; the site: 1; the bond: to *Ge (a back bond); the atom's bonds to the solid: 3)", "what_changes": "the atom's end groups", "here": "H"}, {"series": "A molecule breaks one of a surface atom's bonds (the etchant: HF; the proton's relay: H₂O; the atom's end groups: H; the atom's bonds to the solid: 3; the kind of bond: one to the solid)", "what_changes": "the surface and its site, and where an atom has unlike bonds the one that breaks", "here": "Ge(100)-(2×1), with one H on each dimer atom; site 1; (*Ge)₂(*GeH)GeH; bond to *Ge (a back bond)"}], "method": {"slab": "The slab was cut from the bulk crystal, with 7 atomic layers and an H-capped back. The lowest 2 layers and their H are held. For this record DFT relaxed all but the 32 held atoms of the slab's 80 (Ge₅₆H₂₄), in a periodic cell of 11.31 by 11.31 Å at 90° (1.28 nm²) that is 25 Å high. The cell's sides and the held atoms' places were set beforehand, with our DFT code, another plane-wave PAW code.", "dft": "Plane-wave PAW DFT in VASP 6.6.1, with a cutoff of 500 eV, a 2×2 mesh of k-points shifted from Γ by 0.5 and 0.5 of a step, Gaussian smearing of 0.01 eV and a dipole correction. Each gas is one molecule in a box, at the same cutoff. The PAW datasets are VASP's F_GW_new, Ge_GW, Ge_d, H_GW and O_GW_new, whose projectors are applied in real space on slabs. Of an element's two, the one with the d shell as valence is for its atoms in the bonds that the search named, those that leave, those bound to N, O or F before the step, and a gas's. Structures were converged on r²SCAN+rVV10's own forces, to 0.03 eV/Å unless a doubt says otherwise, by our optimiser, in which a learned potential only chooses the next point. A few later relaxations took BFGS steps instead. Each energy is then a single point from a fresh start, with its total moment held at a whole number. Where a closed shell on a slab had orbitals that polarise easily, or a narrow gap, a start with opposed moments was tried too, and a triplet if that won, if the gap was narrow or, in r²SCAN+rVV10, if one atom had filled and empty levels close together. A molecule with a small gap was tried at other total moments. Other methods began from r²SCAN+rVV10's moments, and on a slab kept an open shell's total. The lowest state is given, and that search can miss a lower one. The values in HSE06-D3(BJ), rev-vdW-DF2 and RPBE are such single points on r²SCAN+rVV10's structures, and not those methods' own minima or saddles. RPBE has no dispersion term, so can put a state that dispersion binds, as it does a large adsorbed molecule, far too high. Short launches in RPBE start each run, seed its spins, and print the charges of r²SCAN+rVV10's orbitals, which they then hold still. Their energies and forces, of which VASP can warn, aren't used. HSE06's exact exchange is on VASP's coarser grid (PRECFOCK = Fast), which by an estimate puts about 1% of such cases off by 0.02 to 0.05 eV, or over 10% of a small value.", "search": "Paths were searched with the potential PET-MAD (PET-MAD-S 1.6, learned from r²SCAN without spin), with D3(BJ) added. From 2 choices of reacting atoms it relaxed 162 poses with the bonds half made, tried to climb from 12 of them to saddles, and drove the bonds from 16 other starts, and found 20 paths, repeats included. 6 of the lowest paths were then tried in DFT. The record gives one that runs downhill from the gas if there is one, and otherwise the lowest, preferring those without side reactions. Each saddle has a negative curvature in DFT, and was followed down on both sides. A lower path, or another reaction altogether, may exist. Any barrier between the gas and the path's start wasn't searched for in DFT. Beside those counts, a second search from 27 new starts, with another learned potential, offered DFT two further paths. The lowest product was also sought by a second search, from new starts.", "clusters": "A value “on a cluster” is the slab's in HSE06-D3(BJ), plus the named method's less HSE06-D3(BJ)'s on H19FGe9O, which is cut from each structure around the reacting atoms, with H on its 12 cut bonds. A gas is its own cluster. Those runs are PySCF's, all-electron and scalar-relativistic (X2C), with density fitting and no counterpoise correction. The functionals are in x2c-TZVPPall with added diffuse functions, and the VV10 and rVV10 terms are evaluated on densities that were converged without them. Whatever the cluster leaves out, such as most of a molecule's binding by dispersion, stays the hybrid's. As a test of the cut, the change from r²SCAN+rVV10 to HSE06-D3(BJ) in the barrier differs by 0.01 eV between cluster and slab, or 1% of that value. In six steps of deposition, ωB97M-V's values on a cluster lay a mean 0.07 eV (6%) from its values on the whole slab in our DFT code, mostly binding more, and 0.19 eV (25%) for one adsorption.", "zero_point_terms": "They are harmonic, from the vibrations of 15 atoms at and around the reacting bonds, with all the others held. DFT's are from central differences of 0.03 Å, which soften the turning of an X–H, so that a free H₂'s or HF's reads up to about 200i cm⁻¹. "}, "known_errors": ["Where 17 saddles from the same search were set against experiments, mostly for small molecules on silicon and metals, r²SCAN+rVV10's energy from the gas was off by 0.38 eV on average (70% of their mean size), and too low in 16. Against seven measured activation energies of eliminations from silanes, halodisilanes and germanes in the gas, r²SCAN+rVV10 with zero-point terms was off by 0.18 eV on average (8%), and missed our mark on the changes between like reactions (0.28 eV off, or about 100% of their mean size). On those molecules ωB97M-V (7%) and CCSD(T) (5%) met our marks. The highest step of one atom's removal didn't predict the measured activation energies of eight whole etches of Si and SiO₂, and missed our mark. Three of those, all by halogens or their atoms, had a stage for which no path to a stable product was found, and the other five were off by 0.8 eV on average (about 80%). These checks, and any counts of repeated searches, are from calculations in our DFT code, another code. The quickest 26 of 28 steps that were searched afresh in both codes had the same sort of outcome, though in one a search found only a part of the path. Their r²SCAN+rVV10 barriers and other energies differed by a mean 0.018 eV (under 2%), and by at most 0.05 eV but for two reaction energies (0.13 and 0.28 eV), whose searches probably found different products. The other 2 weren't compared.", "In a random 44 steps with a whole barrier, a harder search from another seed moved that by a mean 0.04 eV (3%), and lowered no highest saddle by over 0.05 eV, but in two it found only a barrier 0.3 or 0.5 eV (5 or 48%) higher. Of eight with a partial or stray path, it lowered one by 1.05 eV (75% of those barriers' mean). Of 11 with no barrier, it gave a saddle in one. ", "Energies are electronic ones, extrapolated to no smearing, with no zero-point, thermal or entropy terms and no spin–orbit coupling. They hold for this slab and coverage, and the slab's size wasn't varied for this case."], "reacting_bonds": {"mechanism_searched": "The reacting Ge atom gains F, and the Ge atom from which it parts gains H. The proton goes by way of H₂O, which takes it and gives up one of its own.", "site_and_mechanism": "by a relay", "bonds_to_form": ["Ge49–F81", "O83–H82", "Ge41–H84"], "bonds_to_break": ["F81–H82", "O83–H84", "Ge49–Ge41"]}, "outcome": "One saddle was found on the path.", "values": [{"quantity": "barrier", "definition": "The energy of the saddle less that of the adsorbed complex. The path itself starts 0.09 eV above the latter, and no barrier between those two was calculated.", "eV": {"r²SCAN+rVV10": 1.82, "HSE06-D3(BJ)": 1.95, "rev-vdW-DF2": 1.64, "RPBE": 1.67, "ωB97M-V on a cluster": 2.02}, "agreement": "The slab's 3 methods with dispersion span 0.31 eV, or 17% of r²SCAN+rVV10's value.", "zero_point_term_to_add_eV": {"r²SCAN+rVV10": -0.11}}, {"quantity": "saddle's energy from the gas", "definition": "The energy of the saddle less that of the reactants apart. It's negative where the saddle lies below the gas's level.", "eV": {"r²SCAN+rVV10": 0.97, "HSE06-D3(BJ)": 1.23, "rev-vdW-DF2": 0.91, "RPBE": 1.66, "ωB97M-V on a cluster": 1.3}, "agreement": "The slab's 3 methods with dispersion agree on the sign, and span 0.32 eV, or 33% of r²SCAN+rVV10's value. RPBE, without dispersion, has the same sign as r²SCAN+rVV10.", "zero_point_term_to_add_eV": {"r²SCAN+rVV10": 0.05}}, {"quantity": "reverse barrier", "definition": "The energy of the saddle less that of the path's end.", "eV": {"r²SCAN+rVV10": 1.08, "HSE06-D3(BJ)": 1.12, "rev-vdW-DF2": 0.93, "RPBE": 1.02, "ωB97M-V on a cluster": 1.34}, "agreement": "The slab's 3 methods with dispersion span 0.19 eV, or 18% of r²SCAN+rVV10's value.", "zero_point_term_to_add_eV": {"r²SCAN+rVV10": -0.03}}, {"quantity": "adsorption energy", "definition": "The energy of the adsorbed complex less that of the reactants apart. It's negative where the gas binds, before it reacts. Only places near the reacting sites were searched.", "eV": {"r²SCAN+rVV10": -0.85, "HSE06-D3(BJ)": -0.72, "rev-vdW-DF2": -0.73, "RPBE": -0.01, "ωB97M-V on a cluster": -0.72}, "agreement": "The slab's 3 methods with dispersion agree on the sign, and span 0.13 eV, or 15% of r²SCAN+rVV10's value.", "zero_point_term_to_add_eV": {"r²SCAN+rVV10": 0.16}}, {"quantity": "reaction energy", "definition": "The energy of the products apart less that of the reactants apart. It's negative where the step releases energy. The surface after was relaxed from this path's end, and may not be in its lowest form.", "eV": {"r²SCAN+rVV10": 0.36, "HSE06-D3(BJ)": 0.53, "rev-vdW-DF2": 0.4, "RPBE": 0.66, "ωB97M-V on a cluster": 0.4}, "agreement": "The slab's 3 methods with dispersion agree on the sign, and span 0.17 eV, or 47% of r²SCAN+rVV10's value. RPBE, without dispersion, has the same sign as r²SCAN+rVV10.", "zero_point_term_to_add_eV": {"r²SCAN+rVV10": 0.0}}, {"quantity": "reaction energy to the lowest product found", "definition": "The same equation's energy, to the lowest product found, which was built from another form of it by exchanging the places of unlike groups on one or two atoms, and relaxed by DFT. No path to that product was calculated. This case's series take this value. Its route or site: by a relay. In it Ge41 is bonded to H84, Ge36, Ge56 and Ge33; Ge49 is bonded to H73, F81, Ge52 and Ge42; F81 is bonded to Ge49; H84 is bonded to Ge41.", "eV": {"r²SCAN+rVV10": 0.17, "HSE06-D3(BJ)": 0.37, "rev-vdW-DF2": 0.23, "RPBE": 0.54}, "agreement": "The slab's 3 methods with dispersion agree on the sign, and span 0.20 eV, or 118% of r²SCAN+rVV10's value. RPBE, without dispersion, has the same sign as r²SCAN+rVV10."}, {"quantity": "reaction energy before anything leaves", "definition": "The energy of the path's end less that of the reactants apart.", "eV": {"r²SCAN+rVV10": -0.11, "HSE06-D3(BJ)": 0.11, "rev-vdW-DF2": -0.02, "RPBE": 0.64, "ωB97M-V on a cluster": -0.04}, "agreement": "The slab's 3 methods with dispersion disagree on the sign, and span 0.22 eV, or 200% of r²SCAN+rVV10's value. RPBE, without dispersion, has the opposite sign to r²SCAN+rVV10.", "zero_point_term_to_add_eV": {"r²SCAN+rVV10": 0.08}}, {"quantity": "desorption energy of what leaves", "definition": "The energy of the products apart less that of the path's end. It includes the surface's relaxation afterwards, and no barrier to it was searched for. In r²SCAN+rVV10 its surface after the step lies 0.19 eV above the lowest product found, so a better way to the gas may need up to that much less.", "eV": {"r²SCAN+rVV10": 0.47, "HSE06-D3(BJ)": 0.42, "rev-vdW-DF2": 0.42, "RPBE": 0.02, "ωB97M-V on a cluster": 0.44}, "agreement": "The slab's 3 methods with dispersion agree on the sign, and span 0.05 eV, or 11% of r²SCAN+rVV10's value.", "zero_point_term_to_add_eV": {"r²SCAN+rVV10": -0.07}}], "rate_constants": {"about": "log₁₀ of rates in s⁻¹ over one saddle at one site, by harmonic transition-state theory. Each takes its method's energies, and r²SCAN+rVV10's quantum vibrations of the atoms that the zero-point terms cover, with those under 50 cm⁻¹ raised to that. The spread is that of the methods with dispersion. It isn't the whole error, since tunnelling, other paths, anharmonic motion and the other atoms' entropy are left out. None is given where a barrier is too low for the theory, or from a molecule that the method binds by under 3kT. They haven't been checked against measurements, and aren't rates of growth or etching.", "tables": [{"of": "From the adsorbed complex over the saddle. The molecule can desorb instead, so this doesn't rank gases by how readily they react.", "rates": [{"celsius": 25, "log10_per_second": {"r²SCAN+rVV10": -16.8, "HSE06-D3(BJ)": -19.1, "rev-vdW-DF2": -13.9, "RPBE": null, "ωB97M-V on a cluster": -20.2}, "spread_in_decades": 6.3}, {"celsius": 250, "log10_per_second": {"r²SCAN+rVV10": -4.5, "HSE06-D3(BJ)": -5.8, "rev-vdW-DF2": -2.8, "RPBE": null, "ωB97M-V on a cluster": -6.4}, "spread_in_decades": 3.6}, {"celsius": 600, "log10_per_second": {"r²SCAN+rVV10": 2.0, "HSE06-D3(BJ)": 1.2, "rev-vdW-DF2": 3.0, "RPBE": null, "ωB97M-V on a cluster": 0.9}, "spread_in_decades": 2.1}]}, {"of": "Backwards from the path's end over the saddle. The molecule can desorb instead, so this doesn't rank gases by how readily they react.", "rates": [{"celsius": 25, "log10_per_second": {"r²SCAN+rVV10": -5.8, "HSE06-D3(BJ)": -6.6, "rev-vdW-DF2": -3.3, "RPBE": null, "ωB97M-V on a cluster": -10.2}, "spread_in_decades": 6.9}, {"celsius": 250, "log10_per_second": {"r²SCAN+rVV10": 1.6, "HSE06-D3(BJ)": 1.2, "rev-vdW-DF2": 3.1, "RPBE": null, "ωB97M-V on a cluster": -0.9}, "spread_in_decades": 4.0}, {"celsius": 600, "log10_per_second": {"r²SCAN+rVV10": 5.6, "HSE06-D3(BJ)": 5.3, "rev-vdW-DF2": 6.4, "RPBE": null, "ωB97M-V on a cluster": 4.0}, "spread_in_decades": 2.4}]}]}, "states": {"about": "All of these are r²SCAN+rVV10's, unless a key names another method. An atom's number is its place in the cell, and a bonded neighbour is any atom within about 1.3 times the sum of the covalent radii, which at a saddle can be a mere contact. Energies count from the surface before the step, with any arriving gas far away. An imaginary wavenumber is from DFT's curvature along a direction that the optimiser's model gave, so its size is roughly a lower limit. Stiff vibrations are the harmonic ones above 1300 cm⁻¹, of the atoms around the reacting bonds alone. A slab's gap and edges are those of the whole thin slab at its k-points, surface states and underside included, so they aren't the material's own. Those points omit Γ, so they can overstate even the slab's gap, and serve only to compare states. Where a molecule has no bound empty level, its LUMO is a state of its box. The dipole is the whole cell's, and is positive where its positive end is on top. Bader's charges are left out where their basins were doubtful, and on a slab with covalent bonds between like atoms, where their signs can mislead. Hirshfeld's are on another scale, and are usually several times smaller. ", "in_order": [{"state": "the surface before the step", "is": "a minimum", "lengths_Å": {"Ge49–Ge41": 2.45}, "stiff_vibrations_per_cm": [2051, 2074, 2078], "bonded_neighbours_Å": {"Ge41": "Ge36 2.44, Ge49 2.45, Ge56 2.45, Ge33 2.48", "Ge49": "H73 1.54, Ge41 2.45, Ge42 2.45, Ge52 2.50"}, "hirshfeld_charges_e": {"Ge41": 0.0, "Ge49": 0.06}, "gap_eV": {"r²SCAN+rVV10": 1.38, "HSE06-D3(BJ)": 1.75}, "band_edges_from_the_vacuum_eV": {"r²SCAN+rVV10": {"highest_filled": -4.93, "lowest_empty": -3.54}, "HSE06-D3(BJ)": {"highest_filled": -5.11, "lowest_empty": -3.36}}, "dipole_e_Å": -0.02}, {"state": "the first arriving gas", "is": "a molecule of HF", "lengths_Å": {"F81–H82": 0.92}, "stiff_vibrations_per_cm": [4055], "bonded_neighbours_Å": {"F81": "H82 0.92", "H82": "F81 0.92"}, "hirshfeld_charges_e": {"F81": -0.22, "H82": 0.22}, "homo_lumo_gap_eV": {"r²SCAN+rVV10": 9.72, "HSE06-D3(BJ)": 10.73}}, {"state": "the second arriving gas", "is": "a molecule of H₂O", "lengths_Å": {"O83–H84": 0.96}, "stiff_vibrations_per_cm": [1629, 3778, 3882], "bonded_neighbours_Å": {"O83": "H84 0.96, H85 0.96", "H84": "O83 0.96"}, "hirshfeld_charges_e": {"O83": -0.31, "H84": 0.15}, "homo_lumo_gap_eV": {"r²SCAN+rVV10": 7.19, "HSE06-D3(BJ)": 7.95}}, {"state": "the adsorbed complex", "is": "a minimum off the path, the lowest that was found with the gas whole, which may lie at another site", "energy_eV": -0.85, "lengths_Å": {"O83–H82": 1.53, "F81–H82": 0.97, "O83–H84": 0.97, "F81–Ge54": 2.86, "F81–Ge49": 2.87}, "stiff_vibrations_per_cm": [1625, 1988, 2063, 2074, 2994, 3640, 3710], "bonded_neighbours_Å": {"Ge49": "H73 1.54, Ge42 2.45, Ge41 2.45, Ge52 2.48", "Ge54": "H78 1.54, Ge43 2.45, Ge46 2.45, Ge55 2.49", "F81": "H82 0.97", "H82": "F81 0.97", "O83": "H84 0.97, H85 0.97", "H84": "O83 0.97"}, "hirshfeld_charges_e": {"Ge49": 0.07, "Ge54": 0.07, "F81": -0.19, "H82": 0.12, "O83": -0.2, "H84": 0.14}, "gap_eV": {"r²SCAN+rVV10": 1.38, "HSE06-D3(BJ)": 1.74}, "dipole_e_Å": 0.0}, {"state": "the path's start", "is": "a minimum", "energy_eV": -0.76, "lengths_Å": {"Ge49–F81": 3.69, "O83–H82": 1.63, "Ge41–H84": 4.09, "F81–H82": 0.95, "O83–H84": 0.97, "Ge49–Ge41": 2.44}}, {"state": "the saddle", "is": "a saddle", "energy_eV": 0.97, "lengths_Å": {"Ge49–F81": 1.84, "O83–H82": 1.01, "Ge41–H84": 1.87, "F81–H82": 1.49, "O83–H84": 1.17, "Ge49–Ge41": 3.48}, "angles_deg": {"H82–F81–Ge49": 120, "Ge41–Ge49–F81": 76, "F81–H82–O83": 152, "H84–O83–H82": 96, "O83–H84–Ge41": 162, "Ge49–Ge41–H84": 64}, "imaginary_wavenumber_per_cm": 460, "stiff_vibrations_per_cm": [1493, 1551, 1994, 2063, 2069, 2978, 3502], "bonded_neighbours_Å": {"Ge41": "H84 1.87, Ge56 2.46, Ge36 2.46, Ge33 2.47", "Ge49": "H73 1.56, F81 1.84, Ge52 2.46, Ge42 2.51", "F81": "Ge49 1.84", "H82": "O83 1.01", "O83": "H85 0.98, H82 1.01, H84 1.17", "H84": "O83 1.17, Ge41 1.87"}, "hirshfeld_charges_e": {"Ge41": -0.06, "Ge49": 0.21, "F81": -0.2, "H82": 0.14, "O83": -0.12, "H84": 0.06}, "gap_eV": {"r²SCAN+rVV10": 1.26, "HSE06-D3(BJ)": 1.61}, "dipole_e_Å": 0.02}, {"state": "the path's end", "is": "a minimum", "energy_eV": -0.11, "lengths_Å": {"Ge49–F81": 1.8, "O83–H82": 0.97, "Ge41–H84": 1.53, "F81–H82": 1.8, "O83–H84": 2.85, "Ge49–Ge41": 3.74}, "stiff_vibrations_per_cm": [1633, 2016, 2069, 2091, 2107, 3613, 3821], "bonded_neighbours_Å": {"Ge41": "H84 1.53, Ge36 2.43, Ge56 2.43, Ge33 2.43", "Ge49": "H73 1.55, F81 1.80, Ge52 2.47, Ge42 2.51", "F81": "Ge49 1.80", "H82": "O83 0.97", "O83": "H85 0.96, H82 0.97", "H84": "Ge41 1.53"}, "hirshfeld_charges_e": {"Ge41": 0.05, "Ge49": 0.24, "F81": -0.22, "H82": 0.11, "O83": -0.28, "H84": -0.08}, "gap_eV": {"r²SCAN+rVV10": 1.4, "HSE06-D3(BJ)": 1.76}, "dipole_e_Å": -0.02}, {"state": "the surface after the step", "is": "a minimum", "lengths_Å": {"Ge49–F81": 1.77, "Ge41–H84": 1.53, "Ge49–Ge41": 3.74}, "stiff_vibrations_per_cm": [2022, 2073, 2103, 2109], "bonded_neighbours_Å": {"Ge41": "H84 1.53, Ge36 2.43, Ge56 2.43, Ge33 2.43", "Ge49": "H73 1.55, F81 1.77, Ge52 2.48, Ge42 2.51", "F81": "Ge49 1.77", "H84": "Ge41 1.53"}, "hirshfeld_charges_e": {"Ge41": 0.04, "Ge49": 0.25, "F81": -0.24, "H84": -0.08}, "gap_eV": {"r²SCAN+rVV10": 1.41, "HSE06-D3(BJ)": 1.77}, "band_edges_from_the_vacuum_eV": {"r²SCAN+rVV10": {"highest_filled": -5.19, "lowest_empty": -3.79}, "HSE06-D3(BJ)": {"highest_filled": -5.39, "lowest_empty": -3.62}}, "dipole_e_Å": -0.2}, {"state": "the leaving gas", "is": "a molecule of H₂O", "lengths_Å": {"O83–H82": 0.96}, "stiff_vibrations_per_cm": [1635, 3779, 3882], "bonded_neighbours_Å": {"H82": "O83 0.96", "O83": "H82 0.96, H85 0.96"}, "hirshfeld_charges_e": {"H82": 0.15, "O83": -0.31}, "homo_lumo_gap_eV": {"r²SCAN+rVV10": 7.2, "HSE06-D3(BJ)": 7.95}}]}, "structures": {"about": "Positions in Å of the reacting groups and the atoms that hold them, with the vacuum along +z. The minima and saddles are r²SCAN+rVV10's. The slab is periodic in its plane, so two bonded atoms may be printed a cell apart.", "the path's start": "Ge33 2.84 5.64 12.73; Ge36 5.65 2.83 12.47; Ge41 4.32 4.15 14.05; Ge42 7.15 6.98 14.01; Ge49 6.19 5.13 15.29; Ge52 7.95 3.36 15.30; Ge56 3.35 2.29 15.30; H73 5.85 5.56 16.73; F81 4.33 4.15 18.33; H82 3.75 4.73 17.84; O83 2.80 5.68 16.91; H84 1.84 5.55 16.99; H85 2.93 6.64 16.98", "the saddle": "Ge33 2.81 5.57 12.67; Ge36 5.67 2.94 12.56; Ge41 4.35 4.31 14.13; Ge42 7.20 6.97 14.14; Ge49 7.16 5.25 15.97; Ge52 8.24 3.13 15.35; Ge56 3.36 2.36 15.23; H73 8.16 5.85 16.99; F81 5.83 5.10 17.24; H82 4.53 5.80 17.05; O83 3.69 6.01 16.52; H84 4.06 5.54 15.52; H85 3.54 6.97 16.44", "the path's end": "Ge33 2.75 5.66 12.65; Ge36 5.66 2.86 12.46; Ge41 4.18 4.14 13.90; Ge42 7.20 6.98 14.14; Ge49 7.05 5.30 16.00; Ge52 8.19 3.20 15.35; Ge56 3.35 2.33 15.29; H73 7.89 5.91 17.15; F81 5.55 5.02 16.94; H82 3.83 5.51 16.68; O83 2.93 5.73 16.40; H84 5.09 5.11 14.66; H85 2.44 5.89 17.21"}, "run_times": ["search for the step's paths with the learned potential PET-MAD and D3(BJ) (85 atoms): 3,464 s on 16 vCPUs (AMD EPYC).", "starts for a second search with the learned potential PET-MAD and D3(BJ) (85 atoms): 162 s on 8 vCPUs (Intel Xeon).", "searches for saddles and their ends with a learned potential, and not DFT (85 atoms): 79 s on one shared H100.", "single points on a second search's paths with the learned potential PET-MAD and D3(BJ) (85 atoms): 42 s on 4 vCPUs (AMD EPYC).", "search for the lowest product with the learned potential PET-MAD and D3(BJ), 2 runs (82 to 85 atoms): 253 to 326 s each on 16 vCPUs (AMD EPYC).", "first guesses at the step's saddles with the learned potential PET-MAD and D3(BJ) (82 atoms): 238 s on 16 vCPUs (AMD EPYC).", "relaxations with a learned potential, and not DFT (82 atoms): 16 s on one shared H100.", "checks of the proposed structures with the learned potential PET-MAD and D3(BJ) (82 atoms): 20 s on 8 vCPUs (AMD EPYC).", "single points of a molecule or a capped cluster in HSE06-D3(BJ), ωB97M-V, r²SCAN+rVV10, in a triple-zeta basis, in PySCF, 2 runs (25 to 27 atoms): 311 to 429 s each on 16 vCPUs (AMD EPYC).", "single points of a molecule or a capped cluster in HSE06-D3(BJ), ωB97M-V, r²SCAN+rVV10, in a triple-zeta basis, in PySCF, 3 runs (2 to 3 atoms): 9 to 12 s each on 8 vCPUs (AMD EPYC).", "single points of a molecule or a capped cluster in HSE06-D3(BJ), ωB97M-V, r²SCAN+rVV10, in a triple-zeta basis, in PySCF, 3 runs (30 atoms): 293 to 357 s each on 32 vCPUs (AMD EPYC)."]}